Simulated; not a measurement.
{"step": "CH2CHCH* → CHCHCH* + H*", "face": "C54-TiSi₂(111)", "about": "Part of a network of reactions for the thermal atomic layer deposition of TiSi2 on itself. The slab was cut from the crystal at rev-vdW-DF2's lattice (a = 4.805, b = 8.267, c = 8.541 Å), and is 6.9 Å thick, with its lowest 42% of atoms held and Si outermost. In rev-vdW-DF2 it had the lowest surface energy of 26 endings of 9 low-index faces that aren't polar, each in its smallest cell, at chemical potentials midway between those of the film's equilibria with its two neighbouring solids. In rev-vdW-DF2's tests of this slab with Cl, CO and an adatom, a finer k-mesh than the energies' moved an energy of adsorption by up to 0.01 eV (1.1%), a wider cell (where the site was the same) by 0.006 eV (0.5%), and more held layers by 0.04 eV (3.5%), where the percentages are of those energies' mean size. The film is taken to be this form of the crystal, though it may grow in another, or be amorphous.", "method": "Plane-wave PAW DFT in our DFT code. rev-vdW-DF2 made the structures and vibrations, from starts that learned potentials proposed, and r²SCAN+rVV10, optB88-vdW and RPBE are single points on those structures. optB88-vdW is close kin to rev-vdW-DF2, so their agreement shows little, and RPBE has no dispersion, so it binds large fragments too weakly. A star marks what is adsorbed. Each fragment is alone in its cell on a clean face, where a film that grows is crowded and rough. Energies are electronic, with no zero-point energy unless they say so. The slab is Ti24Si48, with its lowest 30 atoms held, in a cell of 1.36 nm² by 22.5 Å, with a dipole correction. Its k-mesh is 2×2 shifted for structures and 3×3 for energies, which are extrapolated from a Gaussian smearing of 0.2 eV. Each energy had a search for lower electronic states. rev-vdW-DF2's also tested for a magnet, and the other methods have spin only where it found one. Wavenumbers are with the slab held still, so by the reduced mass the stretch of a bond to one of its atoms is too low, by up to about half where that atom is much the lighter. Reactants and products are each at their lowest found, and apart, from runs that aren't among those timed here. Atoms count as bonded within 1.22 times the sum of their covalent radii plus 0.1 Å, and hollows of different stacking aren't told apart.", "search": "The learned potential PET-MAD began 18 scans and 40 guesses with the bonds half made, and refined the lowest, which it also tried at 24 other places. Another learned potential climbed from 32 copies of the lowest tops. DFT tried 3 of the lowest paths, and a lower one may exist. Moves between sites and conformers are taken to be faster than the step. One calculator jumped between all these structures, which is the likely cause of any warning on its trajectory's energy.", "known_errors": ["Against 15 barriers of small molecules on Ru, Rh, Ir and NiAl, derived from measurements (three are those of functionals that match molecular beams, one of them RPBE), the mean absolute error was 0.41 eV (46% of the mean size) in rev-vdW-DF2, 0.50 (55%) in r²SCAN+rVV10, 0.35 (39%) in optB88-vdW and 0.16 (18%) in RPBE. On average rev-vdW-DF2 put the 7 from the gas 0.56 eV (77%) too low, the 5 splittings on the surface 0.29 eV (31%) too low and the 3 recombinations 0.28 eV (22%) too high. In rev-vdW-DF2, 29 differences between them of over 0.2 eV (0.87 on average) were 58% off, and 86% had the right sign. So rev-vdW-DF2 missed our pass mark (0.2 eV and 25%, with differences under 50% off and 85% right in sign). RPBE met it. Trends between faces are barely tested. No measured case had a halogen, a precursor or a large ligand, or was on Mo or a silicide.", "A random 162 steps were searched again on PET-MAD alone, about three times as hard and from another seed. In rev-vdW-DF2 its top was over 0.1 eV lower (about 14% of a typical barrier) in 24, and that much higher in 11. Only 10 of the lower ones were converged saddles that lead to the products, and those were at most 0.5 eV lower.", "As a test of the program alone, VASP made r²SCAN+rVV10 single points on the same structures for 1099 steps of smaller fragments without spin. Its barriers differed from our DFT code's by a mean 0.004 eV (0.6% of their mean size), and by at most 0.03."], "outcome": "The top is a saddle that was converged on DFT's forces, with a negative curvature along its mode. DFT relaxations from its two sides gave the structures before and after it. Those could stop at 0.05 eV/Å, so either may be a shelf and no true minimum.", "top_above_the_reactants_eV": {"rev-vdW-DF2": 0.72, "r²SCAN+rVV10": 0.82, "optB88-vdW": 0.76, "RPBE": 0.89, "range": "0.17 eV, 21% of their mean size (0.10 eV without RPBE)"}, "reaction_energy_eV": {"rev-vdW-DF2": -0.04, "r²SCAN+rVV10": -0.03, "optB88-vdW": -0.07, "RPBE": 0.06, "range": "0.13 eV, of values near zero (0.04 eV without RPBE)", "signs": "differ, but only by RPBE's"}, "rates": {"about": "By transition-state theory, at kT/h over the highest in free energy of the top and the two sides, with no tunnelling, diffusion or count of equivalent paths. Where two fragments meet, a constant is per site, and is to be multiplied by both coverages. The adsorbate's atoms vibrate harmonically on a rigid slab, with imaginary modes and those under 50 cm⁻¹ raised to that, which understates the entropy of what is loosely bound.", "°C": [200, 300, 400], "forward": {"rev-vdW-DF2_zero_point_change_to_the_top_eV": -0.15, "rev-vdW-DF2_prefactor_over_the_top_at_300_°C_per_s": "5.0e+12", "log10_rate_constant_per_s": {"rev-vdW-DF2": [6.5, 7.6, 8.4], "r²SCAN+rVV10": [5.4, 6.8, 7.7], "optB88-vdW": [6.1, 7.3, 8.1], "RPBE": [4.7, 6.2, 7.2], "range": [1.8, 1.4, 1.2], "range_without_RPBE": [1.1, 0.8, 0.7]}}, "backward": {"rev-vdW-DF2_zero_point_change_to_the_top_eV": -0.04, "rev-vdW-DF2_prefactor_over_the_top_at_300_°C_per_s": "7.5e+12", "log10_rate_constant_per_s": {"rev-vdW-DF2": [5.2, 6.5, 7.5], "r²SCAN+rVV10": [4.2, 5.8, 6.9], "optB88-vdW": [4.4, 5.9, 7.0], "RPBE": [4.4, 6.0, 7.0], "range": [1.0, 0.7, 0.6], "range_without_RPBE": [1.0, 0.7, 0.6]}}}, "in_rev-vdW-DF2": {"apart": {"CH2CHCH*": "C to 1 Si and 1 Ti (×2); C to 1 Ti", "CHCHCH*": "C to 1 Si and 1 Ti (×2); C to 1 Ti", "H*": "H to 1 Si and 1 Ti"}, "along_the_path": {"before": {"eV_against_the_top_on_the_structures_mesh": -0.1, "parting_C5–H6_Å": 1.17, "bonded": "C to 1 Si and 1 Ti (×2); C to 1 Ti; H to 1 Ti"}, "top": {"eV_against_the_top_on_the_structures_mesh": 0.0, "parting_C5–H6_Å": 1.47, "bonded": "C to 1 Si and 1 Ti (×2); C to 1 Ti; H to 1 Ti"}, "after": {"eV_against_the_top_on_the_structures_mesh": -0.39, "parting_C5–H6_Å": 2.39, "bonded": "C to 1 Si and 1 Ti (×2); C to 1 Ti; H to 1 Si and 2 Ti"}}, "at_the_top": {"bonds_to_the_slab_Å": {"C1–Si(s)": [1.84], "C1–Ti(s)": [2.45], "C3–Ti(s)": [2.41], "C5–Si(s)": [1.88], "C5–Ti(s)": [2.33], "H6–Ti(s)": [1.84]}, "own_bonds_Å": {"C1–H2": 1.1, "C1–C3": 1.4, "C3–H4": 1.1, "C3–C5": 1.44, "C5–H7": 1.1}, "bader_charge_e": -1.87, "bader_charges_e": {"C1": -0.9, "H2": 0.04, "C3": -0.1, "H4": 0.04, "C5": -0.83, "H6": -0.18, "H7": 0.06}, "work_function_eV": {"clean": 4.68, "with_it": 4.39}, "d_band_centre_of_the_bonded_atoms_when_clean_eV": 1.13, "largest_move_of_a_slab_atom_Å": 0.77, "wavenumbers_cm-1": "880i 201 226 329 423 458 563 622 698 780 901 979 1016 1119 1234 1298 1417 1480 3000 3008 3021", "structure_Å": "C1 0.00 0.00 1.04; H2 0.86 0.55 1.45; C3 -1.25 0.40 1.53; H4 -1.27 1.21 2.27; C5 -2.52 -0.09 1.06; H6 -3.05 0.73 -0.03; H7 -3.38 0.21 1.67; Ti(s) -1.41 0.61 -0.86; Si(s) 0.39 -1.19 -0.31; Si(s) -2.66 -1.73 0.15"}}, "notes_on_the_results": {"doubts": ["The top moves an atom of the slab by 0.77 Å, so it doesn't simply lie on the face as that was cut."]}, "run_times": ["a search for a fragment's poses with the learned potential PET-MAD (79 atoms): 547 s on 16 vCPUs (AMD EPYC).", "a search for a step's saddles with the learned potential PET-MAD (79 atoms): 559 s on 16 vCPUs (AMD EPYC).", "rev-vdW-DF2 search for a saddle and its ends in our DFT code, with the learned potential PET-MAD choosing the steps, 2 runs (79 atoms): 390 to 491 s each on 16 vCPUs (AMD EPYC).", "rev-vdW-DF2 relaxation of a slab in our DFT code (72 atoms): 25 s on 16 vCPUs (AMD EPYC).", "rev-vdW-DF2 single point on a slab in our DFT code, with a search for lower electronic states, 3 runs (72 to 79 atoms): 15 to 251 s each on 16 vCPUs (AMD EPYC).", "r²SCAN+rVV10 single point on a slab in our DFT code, with a search for lower electronic states, 2 runs (72 to 79 atoms): 68 to 156 s each on 16 vCPUs (AMD EPYC).", "optB88-vdW single point on a slab in our DFT code, with a search for lower electronic states, 2 runs (72 to 79 atoms): 23 to 57 s each on 16 vCPUs (AMD EPYC).", "RPBE single point on a slab in our DFT code, with a search for lower electronic states, 2 runs (72 to 79 atoms): 31 to 33 s each on 16 vCPUs (AMD EPYC).", "searches for saddles and their ends with a learned potential, and not DFT (79 atoms): 23 s on one shared H100.", "rev-vdW-DF2 force constants of an adsorbate by finite differences in our DFT code, 2 runs (79 atoms): 258 to 328 s each on 16 vCPUs (AMD EPYC)."]}